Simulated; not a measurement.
{"formula": "CaMg3Sn2", "space_group": "C2/m", "property": "plasma frequency and Fermi velocity", "method": {"name": "r²SCAN", "program": "The DFT code and BoltzTraP2 26.3.1", "known_error": "In our tests on 28 metals, its plasma frequencies missed the measured ones by 13% in the median and were mostly too high, most of all in the magnets Fe and FeSn, at 1.7 and 2.6 times the measured."}, "notes": ["BoltzTraP2 interpolated the bands from 7641 irreducible k-points. The sums over the Fermi surface are at 300 K, without spin–orbit coupling. The plasma frequency is Drude's, unscreened. All electrons are taken to have one mean free path λ, which isn't calculated. Correlations that make electrons heavier are left out."], "structure": {"cell": {"a": 18.779, "b": 4.509, "c": 11.457, "beta": 104.35}, "sites": [["Ca", "2a", 0, 0, 0], ["Ca", "4i", 0.1516, 0, 0.7003], ["Mg", "2d", 0, 0.5, 0.5], ["Mg", "4i", 0.0413, 0, 0.3467], ["Mg", "4i", 0.2125, 0, 0.3899], ["Mg", "4i", 0.3222, 0, 0.027], ["Mg", "4i", 0.3798, 0, 0.7907], ["Sn", "4i", 0.1974, 0, 0.1365], ["Sn", "4i", 0.3575, 0, 0.5263], ["Sn", "4i", 0.4622, 0, 0.2041]], "relaxed_in": "r²SCAN", "starting_structure": "a calculated one from the Alexandria database"}, "values": {"plasma_frequency_eV": 2.63, "rms_fermi_velocity_1e5_m_per_s": 5.13, "resistivity_times_mean_free_path_1e-16_ohm_m2": 39.0, "lowest_plasma_frequency_eV": 0.97, "highest_plasma_frequency_eV": 3.51, "resistivity_times_mean_free_path_along_best_axis_1e-16_ohm_m2": 23.2, "resistivity_times_mean_free_path_along_worst_axis_1e-16_ohm_m2": 229}, "ground_state": {"method": "r²SCAN", "program": "dft", "energy_above_hull_meV_per_atom": 89, "magnetic_order": "none"}, "notes_on_the_results": {"notes": ["The plasma frequency is 3.51 eV along b, 2.72 at 20° from [101] and 0.97 at 8° from [10−1], with a root mean square of 2.63. On their own k-mesh, these sums have 0.26 states per eV and atom at the Fermi level.", "The resistivity times λ is 23.2 × 10⁻¹⁶ Ω m² along b, 34.2 at 20° from [101] and 229 at 8° from [10−1], with a harmonic mean of 39.0."]}, "run_times": {"this_property": ["r²SCAN single point with band energies, 16 runs (18 atoms, 120 k-points): from 12 s (bands at 56 k-points) to 2.8 min (bands at 1,528 k-points) on 16 vCPUs, summing to 16 min.", "BoltzTraP2, band interpolation and Boltzmann transport, 5 runs (18 atoms): from 2 s (7 bands, 56 irreducible k-points) to 42 s (8 bands, 2,561 irreducible k-points) on 4 vCPUs (AMD EPYC), summing to 57 s.", "BoltzTraP2, band interpolation and Boltzmann transport (18 atoms, 8 bands, 7,641 irreducible k-points): 2.3 min on 32 vCPUs (AMD EPYC).", "Together these used 5.7 vCPU-hours."]}}